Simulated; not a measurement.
{"material": "amorphous SiO₂/largely crystalline HfO₂ with an oxide layer of 75% Sc and 25% La", "family": "dipole layers between amorphous silica and largely crystalline hafnia", "design": {"dopant": "La", "codopant": "Sc", "share": 75}, "added_cations_1e14_per_cm2": {"La": 1.81, "Sc": 5.44}, "method": "Learned potentials made this structure. NEP89 quenched the two films, and PET-MAD relaxed them, and then, with every mass set to 25 u, melted the middle of the stack at 5000 K, held it at 3200 K for 4.5 ps, cooled it to 1400 K in 9 ps and then to 100 K, and relaxed it. r²SCAN at 500 eV (PAW, Γ point, dipole correction) then relaxed it for up to 12 steps, towards 0.12 eV/Å. Atoms tagged 0 stayed where the potentials put them, and those tagged 2 moved as one body. The undoped stacks' and crystalline oxides' values were calculated beforehand in the DFT code, with the same PAW files. A threshold shift is the vacuum step of a blank, which is the same stack with a layer of HfO₂, less this stack's.", "check_against_measurements": "This method missed its check: for six elements, differences between mean shifts were 0.32 V off, where 0.25 was allowed and predicting no change gives 0.44. That supports a large change's direction, and not its size. The other quantities are unchecked. Measured with Sc alone, in other stacks: −0.05 V for a whole film of its oxide, with fixed charge taken out (Adachi et al., ECS Transactions 11(4), 157, 2007).", "limits": "There is no silicon channel, gate metal or fixed charge, and the layer was put at the interface by hand. The potentials have no explicit long-range electrostatics. PET-MAD's energies favour large dipoles more than r²SCAN's do, so it probably exaggerates differences between layers. The slab's free faces can set its gap. The melt's height is fixed by an assumed volume for each oxide, which the added thickness mostly repeats.", "note": "This is one small glass. Its step scatters from glass to glass by 0.6 to 1.2 V, depending on the layer, so only the mean of many is a prediction. A state's shares are as the DFT code divides it among the atoms, and another division would give other shares.", "zero_of_the_shifts": "The blank only adds HfO₂ to HfO₂, which should shift nothing, yet its vacuum step lies 0.26 ± 0.05 V from that of the stack with no layer, for an unknown cause. So the zero of these shifts is unsure by about that much, and those from the blank were mostly more negative than the measured ones.", "threshold_shift_of_all_cells_V": {"mean": -0.344, "standard_error": 0.061, "cells": 128, "mean_from_the_stack_with_no_layer": -0.079}, "r2SCAN": {"vacuum_step_hafnia_less_silica_eV": -1.514, "slab_gap_eV": 4.162, "highest_filled_state_shares": {"Si": 0.01, "O": 0.93, "Hf": 0.01, "Sc": 0.03, "La": 0.01}, "lowest_empty_state_shares": {"Si": 0.0, "O": 0.4, "Hf": 0.6, "Sc": 0.0, "La": 0.0}, "threshold_shift_V": -0.091, "largest_force_left_eV_per_angstrom": 0.081, "dopants": {"La": {"effective_coordination_number": 5.85, "oxygen_bond_angstrom": 2.452, "share_of_its_oxygens_on_Si": 0.54, "share_of_its_oxygens_on_Hf": 0.31}, "Sc": {"effective_coordination_number": 4.72, "oxygen_bond_angstrom": 2.063, "share_of_its_oxygens_on_Si": 0.4, "share_of_its_oxygens_on_Hf": 0.5}}, "Si_O_Si_bridges": 44, "oxygens_on_one_Si": 9, "O_O_bonds": 0}, "structure_from_the_learned_potentials": {"cell_angstrom": [10.5, 10.5, 29.0], "elements": "Si Si O O Si O O Si O Si Si Si O O O O Si Si O O O O Si O O O O O Si O Si O O O O O Si O Si O Si O O O O O O O O O Si O Si Si Si Si O Si O O O O O Si Si O O O O O O Si O Hf O Hf O O O O O O O O O Hf O Hf Hf O O O O O O Hf Hf O Hf Hf O O O O O O Hf Hf O Hf Hf Hf O O Hf O Hf O O Hf O Hf O O Hf Hf O Hf O O O O O O Hf O O O O Hf O Hf O O Sc O Sc O O O Sc O Sc Sc O O O La O La O Sc O O", "tags": "01100001000110100010110101011010010101101011100000010111000111101101010122212111112121121221121211112112222111212221222222221211222111221122111111111111111111111111", "positions_angstrom": [[4.136, 7.156, 6.381], [3.626, 8.245, 13.706], [7.933, 2.06, 11.096], [8.192, 3.64, 8.7], [0.783, 10.255, 6.033], [3.46, 0.611, 9.065], [5.888, 6.121, 8.6], [3.02, 7.454, 10.829], [10.328, 5.417, 7.978], [1.398, 2.364, 6.527], [1.23, 7.497, 5.952], [5.611, 6.766, 15.346], [7.612, 9.872, 10.319], [1.045, 3.868, 6.103], [2.044, 3.493, 9.527], [9.166, 0.664, 8.898], [3.33, 0.616, 7.458], [4.938, 7.411, 8.997], [0.406, 9.634, 13.359], [4.761, 0.127, 6.919], [4.595, 7.326, 20.061], [10.332, 5.305, 12.963], [5.347, 4.935, 7.578], [3.238, 0.408, 11.657], [4.253, 4.158, 8.487], [4.899, 7.272, 13.977], [7.31, 9.97, 7.134], [0.184, 6.343, 10.34], [9.164, 9.591, 9.777], [4.71, 5.647, 6.262], [8.617, 3.382, 10.27], [0.608, 2.029, 7.908], [0.932, 1.259, 5.398], [1.257, 0.941, 10.213], [3.703, 7.352, 7.94], [2.692, 6.028, 10.031], [5.804, 9.42, 7.203], [3.918, 4.088, 11.295], [9.686, 6.003, 11.657], [8.168, 1.87, 6.753], [0.927, 2.359, 9.454], [9.794, 10.191, 6.63], [5.862, 0.558, 11.908], [4.26, 9.728, 13.602], [2.366, 8.843, 10.167], [0.265, 6.257, 5.509], [1.03, 7.616, 7.582], [5.348, 8.243, 6.134], [2.071, 10.156, 7.052], [5.714, 8.797, 8.706], [7.937, 3.423, 7.126], [10.186, 2.9, 10.34], [8.584, 0.428, 7.377], [2.593, 10.47, 10.271], [3.316, 4.45, 9.864], [9.418, 8.999, 12.851], [6.418, 3.913, 6.949], [10.377, 4.962, 6.416], [2.784, 7.264, 5.524], [4.617, 7.514, 10.56], [9.998, 9.674, 11.162], [8.61, 4.836, 11.038], [1.606, 2.845, 13.111], [0.256, 6.779, 8.747], [4.46, 0.584, 12.73], [6.875, 7.622, 15.967], [2.973, 2.084, 6.828], [9.586, 8.203, 8.994], [0.846, 8.879, 5.182], [9.115, 7.472, 12.191], [8.918, 4.305, 6.171], [7.4, 0.475, 11.497], [3.537, 0.301, 23.754], [10.157, 7.299, 22.29], [6.023, 2.05, 21.99], [8.409, 5.609, 19.726], [6.021, 5.548, 21.997], [2.082, 7.275, 19.81], [10.367, 0.138, 16.359], [7.073, 5.71, 18.061], [4.615, 5.355, 18.299], [9.474, 8.734, 18.008], [0.772, 9.047, 21.998], [7.348, 0.481, 19.629], [0.77, 5.55, 22.003], [0.553, 7.297, 18.38], [7.349, 0.498, 16.669], [2.244, 2.05, 23.382], [5.856, 0.21, 18.287], [8.786, 3.798, 23.759], [8.746, 2.054, 21.795], [2.48, 4.878, 14.682], [9.889, 0.256, 20.051], [3.499, 2.056, 21.798], [6.961, 8.929, 18.19], [10.157, 3.799, 22.287], [3.324, 2.075, 19.625], [1.868, 5.557, 17.929], [0.605, 3.827, 18.276], [8.588, 2.081, 19.773], [6.022, 9.048, 21.995], [9.733, 5.597, 18.224], [9.91, 3.788, 20.105], [3.498, 9.047, 21.801], [3.535, 3.799, 23.757], [8.744, 5.548, 21.802], [2.243, 5.548, 23.387], [3.147, 9.093, 19.656], [4.492, 9.173, 18.137], [8.396, 8.97, 19.702], [2.243, 9.048, 23.385], [0.644, 0.392, 18.333], [8.786, 0.302, 23.749], [8.784, 7.299, 23.76], [7.492, 9.047, 23.383], [9.834, 7.332, 20.152], [10.16, 0.299, 22.282], [6.344, 3.798, 23.808], [3.494, 5.548, 21.8], [7.494, 2.05, 23.379], [3.534, 7.298, 23.755], [4.91, 0.3, 22.284], [6.347, 0.301, 23.808], [1.094, 3.797, 23.814], [3.198, 5.501, 19.691], [7.492, 5.548, 23.385], [2.521, 8.18, 14.885], [5.963, 3.846, 18.289], [1.097, 0.3, 23.808], [1.094, 7.301, 23.818], [6.344, 7.3, 23.811], [1.628, 9.101, 18.114], [4.667, 0.328, 20.102], [2.139, 0.358, 19.869], [4.906, 3.799, 22.283], [8.746, 9.045, 21.8], [4.661, 3.707, 20.158], [0.601, 7.2, 16.302], [0.772, 2.051, 21.995], [4.907, 7.297, 22.284], [7.478, 3.312, 16.94], [5.675, 7.292, 18.334], [7.274, 7.279, 19.987], [1.806, 2.061, 18.052], [2.484, 6.36, 15.978], [2.835, 7.6, 12.412], [0.583, 9.004, 15.282], [4.326, 1.939, 13.548], [4.888, 2.06, 18.102], [8.291, 10.362, 12.774], [0.563, 4.03, 14.332], [9.728, 2.059, 18.136], [8.151, 9.198, 16.362], [8.916, 1.944, 16.179], [6.185, 5.278, 15.206], [9.103, 8.652, 14.565], [4.464, 6.978, 16.502], [10.496, 1.328, 12.546], [9.527, 2.48, 14.331], [8.32, 5.363, 16.057], [7.346, 3.713, 19.752], [3.407, 3.633, 13.189], [2.115, 3.803, 19.807], [10.456, 3.904, 16.322]]}, "structure_after_r2SCAN": {"cell_angstrom": [10.5, 10.5, 29.0], "elements": "Si Si O O Si O O Si O Si Si Si O O O O Si Si O O O O Si O O O O O Si O Si O O O O O Si O Si O Si O O O O O O O O O Si O Si Si Si Si O Si O O O O O Si Si O O O O O O Si O Hf O Hf O O O O O O O O O Hf O Hf Hf O O O O O O Hf Hf O Hf Hf O O O O O O Hf Hf O Hf Hf Hf O O Hf O Hf O O Hf O Hf O O Hf Hf O Hf O O O O O O Hf O O O O Hf O Hf O O Sc O Sc O O O Sc O Sc Sc O O O La O La O Sc O O", "tags": "01100001000110100010110101011010010101101011100000010111000111101101010122212111112121121221121211112112222111212221222222221211222111221122111111111111111111111111", "positions_angstrom": [[4.136, 7.156, 6.381], [3.59, 8.129, 13.514], [7.884, 2.015, 11.022], [8.192, 3.64, 8.7], [0.783, 10.255, 6.033], [3.46, 0.611, 9.065], [5.888, 6.121, 8.6], [2.937, 7.434, 10.716], [10.328, 5.417, 7.978], [1.398, 2.364, 6.527], [1.23, 7.497, 5.952], [5.618, 6.511, 14.838], [7.608, 9.825, 10.254], [1.045, 3.868, 6.103], [2.05, 3.458, 9.539], [9.166, 0.664, 8.898], [3.33, 0.616, 7.458], [4.938, 7.411, 8.997], [0.461, 9.446, 13.191], [4.761, 0.127, 6.919], [4.494, 7.086, 19.574], [10.222, 5.356, 12.925], [5.347, 4.935, 7.578], [3.212, 0.298, 11.63], [4.253, 4.158, 8.487], [4.818, 7.059, 13.54], [7.31, 9.97, 7.134], [0.187, 6.321, 10.324], [9.145, 9.552, 9.702], [4.71, 5.647, 6.262], [8.597, 3.333, 10.256], [0.608, 2.029, 7.908], [0.932, 1.259, 5.398], [1.249, 0.908, 10.167], [3.703, 7.352, 7.94], [2.651, 5.999, 9.938], [5.804, 9.42, 7.203], [3.972, 4.111, 11.24], [9.611, 5.981, 11.566], [8.168, 1.87, 6.753], [0.919, 2.349, 9.452], [9.794, 10.191, 6.63], [5.86, 0.471, 11.831], [4.316, 9.576, 13.505], [2.312, 8.821, 10.033], [0.265, 6.257, 5.509], [1.03, 7.616, 7.582], [5.348, 8.243, 6.134], [2.071, 10.156, 7.052], [5.714, 8.797, 8.706], [7.937, 3.423, 7.126], [10.17, 2.864, 10.334], [8.584, 0.428, 7.377], [2.574, 10.427, 10.219], [3.308, 4.439, 9.834], [9.435, 8.904, 12.66], [6.418, 3.913, 6.949], [10.377, 4.962, 6.416], [2.784, 7.264, 5.524], [4.548, 7.514, 10.54], [10.01, 9.602, 11.06], [8.565, 4.793, 11.002], [1.685, 2.783, 12.871], [0.256, 6.779, 8.747], [4.472, 0.46, 12.668], [6.942, 7.318, 15.361], [2.973, 2.084, 6.828], [9.556, 8.161, 8.933], [0.846, 8.879, 5.182], [8.98, 7.441, 11.969], [8.918, 4.305, 6.171], [7.405, 0.432, 11.433], [3.439, 0.083, 23.247], [10.059, 7.081, 21.783], [5.925, 1.832, 21.483], [8.285, 5.386, 19.228], [5.923, 5.331, 21.49], [1.988, 7.096, 19.33], [10.311, 0.058, 15.922], [6.955, 5.493, 17.563], [4.463, 5.116, 17.764], [9.375, 8.53, 17.496], [0.674, 8.83, 21.491], [7.246, 0.254, 19.096], [0.672, 5.332, 21.496], [0.442, 7.082, 17.937], [7.235, 0.294, 16.191], [2.146, 1.832, 22.875], [5.744, -0.009, 17.751], [8.688, 3.58, 23.252], [8.649, 1.837, 21.287], [2.524, 4.746, 14.441], [9.78, 0.036, 19.56], [3.402, 1.838, 21.291], [6.843, 8.694, 17.663], [10.059, 3.581, 21.78], [3.247, 1.869, 19.124], [1.765, 5.346, 17.548], [0.515, 3.621, 17.864], [8.453, 1.867, 19.284], [5.924, 8.83, 21.488], [9.622, 5.391, 17.757], [9.788, 3.582, 19.631], [3.4, 8.829, 21.294], [3.437, 3.581, 23.249], [8.646, 5.33, 21.295], [2.145, 5.33, 22.88], [3.043, 8.896, 19.154], [4.375, 8.95, 17.643], [8.288, 8.767, 19.193], [2.145, 8.83, 22.878], [0.553, 0.235, 17.87], [8.688, 0.084, 23.242], [8.686, 7.081, 23.253], [7.394, 8.83, 22.876], [9.718, 7.132, 19.661], [10.062, 0.082, 21.774], [6.247, 3.58, 23.301], [3.396, 5.33, 21.293], [7.396, 1.832, 22.872], [3.436, 7.08, 23.248], [4.812, 0.082, 21.777], [6.249, 0.083, 23.301], [0.996, 3.58, 23.307], [3.109, 5.278, 19.213], [7.394, 5.33, 22.878], [2.563, 8.062, 14.753], [5.861, 3.642, 17.75], [0.999, 0.082, 23.301], [0.996, 7.083, 23.311], [6.246, 7.082, 23.304], [1.501, 8.911, 17.585], [4.575, 0.11, 19.594], [2.047, 0.156, 19.378], [4.808, 3.581, 21.776], [8.648, 8.827, 21.293], [4.572, 3.506, 19.648], [0.552, 6.912, 15.892], [0.674, 1.833, 21.488], [4.809, 7.079, 21.777], [7.418, 3.098, 16.472], [5.587, 7.066, 17.878], [7.172, 7.073, 19.489], [1.74, 1.882, 17.577], [2.515, 6.192, 15.717], [2.653, 7.601, 12.274], [0.596, 8.797, 15.096], [4.342, 1.787, 13.529], [4.805, 1.845, 17.597], [8.323, 10.301, 12.683], [0.607, 3.963, 14.04], [9.642, 1.875, 17.691], [8.03, 8.978, 15.892], [8.823, 1.741, 15.733], [6.102, 4.995, 14.673], [9.137, 8.462, 14.303], [4.546, 6.788, 16.045], [10.628, 1.159, 12.457], [9.488, 2.447, 13.966], [8.301, 5.129, 15.518], [7.228, 3.491, 19.232], [3.516, 3.522, 13.087], [2.023, 3.576, 19.381], [10.426, 3.74, 15.939]]}, "run_times": ["melt and quench of 2 cells with the learned potential PET-MAD, 64 runs (164 atoms): 1,986 to 5,424 s each on 4 vCPUs (AMD EPYC, Intel Xeon).", "r²SCAN relaxation, 128 runs (164 atoms): 110 to 802 s each on 16 vCPUs (AMD EPYC, Intel Xeon).", "HSE06 single point, 4 runs (164 atoms): 373 to 626 s each on 16 vCPUs (AMD EPYC, Intel Xeon)."]}